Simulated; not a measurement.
{"formula": "K2PuF7", "space_group": "C2/c", "property": "magnetic ground state among collinear orders", "method": {"name": "r²SCAN", "program": "dft", "known_error": "On compounds of Ce, Yb and the actinides in our tests, it told rightly whether a magnet has a net moment or is an antiferromagnet in 29 of 41, and gave moments to 30 of 43 that have no magnetic order."}, "notes": ["The moments are spins alone, and a site's is that within a sphere whose radius is about 0.4 of its atom's shortest bond.", "The values with spin–orbit coupling rest on a further run, with no atom moved and the spins started along c. All the others leave it out. A small change in an actinide's spin doesn't show that the coupling matters little.", "A partly filled 5f shell has several states in r²SCAN, and a calculation can end in one that is up to 0.1 eV per atom above the lowest, with another gap and another ranking of the magnetic orders.", "The moments on plutonium are the spins alone, without the orbital moment, which opposes the spin and is usually as large or larger. The real moments on plutonium, and their order, may be quite different, or they may vanish.", "r²SCAN puts the filled 5f levels of plutonium too high and the empty ones too low, so the real gap may be much wider than r²SCAN's, as it was by 1.5 to 2 eV in our tests of three dioxides.", "With spin–orbit coupling a gap in r²SCAN is usually too narrow, so it needn't be nearer the real one than the gap without."], "caution": "Some of these results are doubtful; see the notes after them.", "structure": {"cell": {"a": 13.678, "b": 6.65, "c": 8.054, "beta": 125.6}, "sites": [["K", "8f", 0.1768, 0.0134, 0.2462], ["Pu", "4e", 0, 0.5337, 0.25], ["F", "4e", 0, 0.8565, 0.25], ["F", "8f", 0.0779, 0.3682, 0.0686], ["F", "8f", 0.1132, 0.2824, 0.4326], ["F", "8f", 0.1778, 0.3827, 0.8583]], "relaxed_in": "r²SCAN", "starting_structure": "a calculated one from the Alexandria database"}, "values": {"magnetic_order": "ferromagnetic", "kind_of_order_is_decided_in_this_method": false, "net_moment_μB_per_formula_unit": 3.0, "magnetisation_T": 0.23, "site_moments_μB": {"Pu": 2.72}, "with_spin_orbit": {"sizes_of_spin_moments_μB": {"Pu": 2.54}, "net_spin_moment_μB_per_formula_unit": 2.84}, "without_it_on_the_same_k_points": {"sizes_of_spin_moments_μB": {"Pu": 2.72}, "net_spin_moment_μB_per_formula_unit": 3.0}, "list_of_orders": [{"order": "parallel spins", "energy_meV_per_magnetic_atom": 0}, {"order": "spins opposed in none of the Pu–Pu pairs at 4.05 Å and half at 6.26 Å", "energy_meV_per_magnetic_atom": 0.0}, {"order": "spins opposed in none of the Pu–Pu pairs at 4.05 Å and all at 6.26 Å", "energy_meV_per_magnetic_atom": 0.2}, {"order": "spins opposed in half of the Pu–Pu pairs at 4.05 Å and none at 6.26 Å", "energy_meV_per_magnetic_atom": 0.3}, {"order": "spins opposed in all of the Pu–Pu pairs at 4.05 Å and half at 6.26 Å", "energy_meV_per_magnetic_atom": 0.7}]}, "ground_state": {"method": "r²SCAN", "program": "dft", "energy_above_hull_meV_per_atom": 0}, "notes_on_the_results": {"notes": ["By their coarse meshes of k-points, the list's energies can be several meV off.", "The lowest orders that were compared lie within 1 meV per magnetic atom of each other, so in this method the crystal would order only below about 10 K, if at all, unless other pairs of spins couple more strongly.", "The magnetic order is undecided, since the lowest states are too close to rank with confidence. One of them has opposed spins and no net moment, and the values are for another.", "This is the lowest state found from ten collinear starts. The list's distances and energies, per Pu, are from rougher runs with fewer k-points, on the structure relaxed from parallel spins. With the full k-points, and relaxed only where that promised a gain, the best other state lies 0.1 meV per Pu higher. In the rougher runs, an opposed order at +0.3 meV per Pu has a gap in r²SCAN that is 0.06 eV wider than parallel spins'. The list leaves out further states, from +0.4 up."]}}